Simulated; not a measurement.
{"formula": "NdRh2P2", "space_group": "P4/nmm", "property": "electron–phonon coupling and superconductivity", "method": {"name": "Harmonic phonons and their coupling to the electrons by linear response in r²SCAN, without spin–orbit coupling, and then the isotropic Eliashberg equations, with an assumed μ* of 0.13, the conventional value (arXiv:cond-mat/9604124), which we take at the phonons' root mean square energy", "program": "our DFT code", "known_error": "In our tests on 39 superconductors it gave 0.3 to 5.5 times the measured transition temperature, and typically 1.3 times, on 20 its λ was typically 1.5 times the value inferred from experiment, and a few metals that hardly superconduct, or don't, got transitions of up to 12 K, but no crystal in those tests has 4f moments."}, "notes": ["The mesh of phonons stands for a supercell 12 Å wide. The electrons' smearing of 0.4 eV, with which the phonons were calculated, can hide a weak charge-density wave. For the sums over the Fermi surface, the phonons and their coupling were interpolated onto a much denser mesh.", "The 4f moments of Nd, which would break the pairs and could remove any transition, are left out.", "Our own script gets the gap at 0 K, which is Δ and not 2Δ, from the isotropic transition by Mitrović's fit, the coherence length from that gap, and the penetration depth from λ and the plasma energy, as means over directions for a crystal without defects.", "The remaining notes are on the crystal's structure and ground state.", "Nd is calculated as trivalent, with its 4f electrons held in the core, so their moment and levels are left out. Its PAW file is pslibrary's, regenerated with an added f projector that was set by agreement with VASP."], "caution": "Some of these results are doubtful; see the notes after them.", "values": {"electron_phonon_coupling_lambda": 0.55, "lambda_by_the_element_that_moves": {"Nd": 0.12, "Rh": 0.23, "P": 0.2}, "three_lowest_branches_share_of_lambda_percent": 17, "most_strongly_coupled_share_of_the_zone_that_gives_half_of_lambda_percent": 38, "superconducting_temperature_without_4f_moments_K": 2.3, "superconducting_temperature_at_other_mu_star_without_4f_moments_K": {"0.10": 3.6, "0.16": 1.3}, "superconducting_temperature_anisotropic_without_4f_moments_K": 3.2, "superconducting_temperature_by_mcmillans_formula_without_4f_moments_K": 2.6, "superconducting_temperature_by_allen_and_dynes_formula_without_4f_moments_K": 2.7, "superconducting_gap_without_4f_moments_meV": 0.35, "gap_spread_without_4f_moments_percent": 90, "london_penetration_depth_without_4f_moments_nm": 69, "coherence_length_without_4f_moments_nm": 150, "sommerfeld_coefficient_with_phonon_enhancement_mJ_per_K2_per_mol_of_formula_units": 9.5, "states_of_both_spins_at_fermi_level_per_eV_per_atom": 0.52, "plasma_energy_eV": 3.6, "root_mean_square_fermi_speed_1e6_m_per_s": 0.39, "coupling_weighted_logarithmic_mean_phonon_energy_meV": 19, "coupling_weighted_root_mean_square_phonon_energy_meV": 24, "lambda_times_mean_square_phonon_energy_meV2": 330, "phonon_energy_below_which_half_of_lambda_lies_meV": 18, "highest_phonon_energy_meV": 50}, "structure": {"origin_choice": 2, "cell": {"a": 4.158, "c": 9.539}, "sites": [["Nd", "2c", 0.25, 0.25, 0.2582], ["Rh", "2a", 0.75, 0.25, 0], ["Rh", "2c", 0.25, 0.25, 0.6108], ["P", "2b", 0.75, 0.25, 0.5], ["P", "2c", 0.25, 0.25, 0.862]], "relaxed_in": "r²SCAN", "starting_structure": "a calculated one from the Materials Project"}, "ground_state": {"method": "r²SCAN", "program": "our DFT code", "energy_above_hull_meV_per_atom": 8, "magnetic_order_without_4f_moments": "none"}, "notes_on_the_results": {"notes": ["The density of states is averaged over much less than 0.1 eV, and a mean over that range differs from it.", "The anisotropic transition temperature is from equations that let the gap vary over the Fermi surface, and follow the density of states away from the Fermi level. At a quarter of that temperature, the middle 90% of the states at the Fermi level have gaps of 0.21 to 0.60 meV, a spread of 90% of their mean.", "With an eighth of the points on the mesh for the Fermi surface, λ comes out 1% higher, and the transition 0.1 K higher. The full mesh's density of states is within 3% of the converged one. The phonons' own mesh wasn't refined. At q = (0, 0, 0.5), q = (0.5, 0, 0.5) and q = (0.5, 0.5, 0.5) in the reciprocal axes of the cell that is given, where a distortion would double the primitive cell, the phonons are merely interpolated, so an instability there could be missed.", "The remaining notes are on the crystal's structure and ground state.", "Learned potentials relaxed some other structures of this formula and put them higher, and DFT didn't calculate them, so one may still be lower."]}, "run_times": {"this_property": ["Our DFT code, r²SCAN single point, 2 runs (10 atoms): 10 s (64 k-points) and 14 s (576 k-points) on 4 vCPUs (Intel Xeon).", "Our DFT code, r²SCAN relaxation (10 atoms, 256 k-points, 2 steps): 4 s on 16 vCPUs (AMD EPYC).", "Our DFT code, r²SCAN DFPT electron–phonon coupling with its ground state, Boltzmann resistivity and Eliashberg equations (10 atoms, 216 k-points, 8-point q-mesh, 4,096-point fine k- and q-mesh): 23 min on 60 vCPUs (Intel Xeon).", "Together these used 23 vCPU-hours."]}}